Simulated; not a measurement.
{"formula": "K2InGaO4", "space_group": "I-4", "property": "effective masses", "method": {"name": "r²SCAN without spin–orbit coupling or phonons, as the bare bands' conductivity masses, averaged over each edge's carriers at 300 K", "program": "The DFT code and BoltzTraP2 26.3.1", "known_error": "In our tests against HSE06 with spin–orbit coupling, r²SCAN's mean masses were 8% off for the electrons of 12 semiconductors and 13% off for the holes of nine, which were mostly too light."}, "notes": ["A carrier's mass is the harmonic mean over directions.", "The distance to the next band is the least at one k-point, among the states within 0.1 eV of the edge.", "The remaining notes are on the crystal's structure and ground state.", "The gap in r²SCAN is typically 20 to 30% too narrow, by our tests."], "structure": {"cell": {"a": 5.836, "c": 7.728}, "sites": [["K", "2a", 0, 0, 0], ["K", "2c", 0, 0.5, 0.25], ["In", "2b", 0, 0, 0.5], ["Ga", "2d", 0, 0.5, 0.75], ["O", "8g", 0.1487, 0.2686, 0.6301]], "relaxed_in": "r²SCAN", "starting_structure": "a calculated one from the Alexandria database"}, "values": {"electron_mass_mₑ": 0.4, "electron_masses_by_direction_mₑ": {"in the ab plane": 0.41, "along c": 0.38}, "electron_density_of_states_mass_mₑ": 0.4, "effective_density_of_conduction_states_at_300_K_per_cm3": 6.3e+18, "conduction_bottom_at": "Γ", "distance_to_the_next_conduction_band_eV": 4.06, "hole_mass_mₑ": 2.6, "hole_masses_by_direction_mₑ": {"in the ab plane": 4.0, "along c": 1.6}, "hole_density_of_states_mass_mₑ": 2.6, "effective_density_of_valence_states_at_300_K_per_cm3": 1.1e+20, "valence_top_at": "Γ", "distance_to_the_next_valence_band_eV": 0.25}, "ground_state": {"method": "r²SCAN", "program": "dft", "energy_above_hull_meV_per_atom": 58, "magnetic_order": "none"}, "run_times": {"this_property": ["r²SCAN single point with band energies, 4 runs (8 atoms, 4×4×4 k-mesh): from 13 s (bands at 32 k-points) to 34 s (bands at 174 k-points) on 4 vCPUs (Intel Xeon), summing to 76 s.", "r²SCAN single point with band energies, 2 runs (8 atoms, 4×4×4 k-mesh, bands at 320 k-points): 6 to 13 s each on 16 vCPUs.", "BoltzTraP2, band interpolation and Boltzmann transport (8 atoms, 5 bands, 349 irreducible k-points): 18 s on 4 vCPUs (Intel Xeon).", "Together these used 11 vCPU-minutes."]}}